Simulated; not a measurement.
{"formula": "Zr2Cu2Zn", "space_group": "P4/mbm", "property": "orbital make-up of the electronic states", "method": {"name": "r²SCAN, with Löwdin's projections of the states", "program": "our DFT code", "known_error": "In our tests on 61 crystals, our DFT code and VASP agreed within 0.05 eV on a centre and 1 point on a share nine times in ten, but another choice of orbitals often changes a share by 10 to 60% of itself, and typically moves a centre by 0.1 eV, or by 0.3 for an early metal's d and 0.7 for a metal's p."}, "notes": ["Our DFT code projects the states on free atoms' orbitals, made orthogonal by Löwdin's method, and our own script averages over energy, so counts and shares are approximate.", "A shell's centre is the mean energy of the middle 80% of its filled states, over all its element's atoms, and its marks are the means around their 10% and 90% points. Its count includes its share of the bonds, so a formally empty shell has one too.", "In our tests against measurement (in arXiv:1505.05245 and arXiv:2007.11150), r²SCAN put the d states of Zn and Cd 1.6 to 3.2 eV too high.", "Energies are from the Fermi level, and states are counted down to −12 eV, or −17 for Zr 4d and Zn 3d. A shell may have gaps between its marks, so its centre is a mean and needn't be a level. Weight in a distant band can pull a mark far out, and the centre too.", "Densities of states are of both spins, and are converged to about 5%, except beside narrow peaks and in dips. Those at the Fermi level are averaged over about 0.1 eV, so beside a steep edge they take in its tail.", "The rest of the states lies in shells that aren't named, such as most elements' outer s, or in no orbital, as between the atoms. Most metals' empty p shells aren't projected on, so their neighbours' counts and shares take in part of that weight."], "structure": {"cell": {"a": 6.895, "c": 3.554}, "sites": [["Zr", "4g", 0.1717, 0.6717, 0], ["Cu", "4h", 0.3732, 0.8732, 0.5], ["Zn", "2b", 0, 0, 0.5]], "relaxed_in": "r²SCAN", "starting_structure": "a calculated one from the Alexandria database"}, "values": {"filled_shells": {"Zr 4d": {"electrons_per_atom": 3.3, "centre_eV": -1.97, "lower_mark_eV": -4.8, "upper_mark_eV": -0.2}, "Cu 3d": {"electrons_per_atom": 9.6, "centre_eV": -3.74, "lower_mark_eV": -4.5, "upper_mark_eV": -3.0}, "Zn 3d": {"electrons_per_atom": 9.9, "centre_eV": -6.95, "lower_mark_eV": -7.0, "upper_mark_eV": -6.8}}, "states_at_the_fermi_level_per_eV_per_atom": 0.83, "mean_states_per_eV_per_atom_in_ranges_from_the_fermi_level": {"−1.5 to 0 eV": 0.71, "−0.3 to 0 eV": 0.9, "0 to 0.3 eV": 0.81, "0 to 1.5 eV": 0.61}, "shares_at_the_fermi_level_percent": {"Zr 4d": 70, "Cu 3d": 7, "the rest": 23}, "states_at_the_fermi_level_per_eV_per_atom_of_its_element": {"Zr 4d": 1.45, "Cu 3d": 0.15, "Zn 3d": 0.014}}, "ground_state": {"method": "r²SCAN", "program": "our DFT code", "energy_above_hull_meV_per_atom": 51, "magnetic_order": "none"}, "notes_on_the_results": {"notes": ["Within 1.5 eV of the Fermi level the density of states, per eV and atom and averaged over about 0.1 eV, is highest (0.98) at −0.30 eV. It stays above half of that from −1.18 to +0.53 eV. Within 1.5 eV of the Fermi level it is lowest (0.40) at +1.20 eV."]}, "run_times": {"this_property": ["Our DFT code, r²SCAN single point with density of states (10 atoms, 250 k-points, 1,900-point k-mesh for the density of states): 21 s on 16 vCPUs (AMD EPYC)."]}}